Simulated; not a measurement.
{"formula": "LaRuZnGa2", "space_group": "P4/mmm", "property": "Bader charges", "method": {"name": "r²SCAN, with Bader's analysis of the density", "program": "our DFT code", "known_error": "In our tests on over 100 crystals, our DFT code's and VASP's mean charges of an element differed by 0.01 e in the median, and by about 0.3 e at most, in perchlorates, where our DFT code's match a calculation with all the electrons."}, "notes": ["A Bader charge is not an oxidation state: in a salt it's usually smaller, and in an alloy it also counts how the atoms share the space.", "Our own script averages the atoms' charges, and gives any maximum of the density on a bond between two like atoms of a non-metal or metalloid to those atoms.", "Electrons between the atoms, as in an electride, count as an atom's unless the density has a maximum there."], "values": {"mean_charges_e": {"La": 1.43, "Ru": -1.07, "Zn": -0.1, "Ga": -0.13}, "mean_basin_volumes_Å3": {"La": 25.3, "Ru": 21.1, "Zn": 18.7, "Ga": 20.5}}, "structure": {"cell": {"a": 4.708, "c": 4.784}, "sites": [["La", "1a", 0, 0, 0], ["Ru", "1d", 0.5, 0.5, 0.5], ["Zn", "1c", 0.5, 0.5, 0], ["Ga", "2e", 0, 0.5, 0.5]], "relaxed_in": "r²SCAN", "starting_structure": "a calculated one from the Alexandria database"}, "ground_state": {"method": "r²SCAN", "program": "our DFT code", "energy_above_hull_meV_per_atom": 86, "magnetic_order": "none"}, "run_times": {"this_property": ["Our DFT code, r²SCAN single point with Bader charges (5 atoms, 864 k-points): 14 s on 4 vCPUs (AMD EPYC)."]}}